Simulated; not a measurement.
{"formula": "Sr3Ta2O8", "space_group": "R-3m", "property": "band gap", "method": {"name": "HSE06, without phonons or spin–orbit coupling, but for the values that name the coupling", "program": "dft"}, "notes": ["The change that spin–orbit coupling makes to the gap is from HSE06 made self-consistent with it."], "structure": {"cell": {"a": 5.939, "c": 20.08}, "sites": [["Sr", "3a", 0, 0, 0], ["Sr", "6c", 0, 0, 0.1941], ["Ta", "6c", 0, 0, 0.4039], ["O", "6c", 0, 0, 0.3127], ["O", "18h", 0.1631, 0.8369, 0.1007]], "relaxed_in": "r²SCAN", "starting_structure": "a calculated one from the Alexandria database"}, "values": {"band_gap_eV": 5.74, "gap_type": "direct", "valence_top_at": "Γ", "conduction_bottom_at": "Γ", "least_direct_gap_eV": 5.74, "band_gap_with_spin_orbit_eV": 5.74, "least_direct_gap_with_spin_orbit_eV": 5.74}, "ground_state": {"method": "r²SCAN", "program": "dft", "energy_above_hull_meV_per_atom": 95, "band_gap_eV": 4.88, "band_gap_with_spin_orbit_eV": 4.88, "magnetic_order": "none"}, "notes_on_the_results": {"notes": ["The remaining notes are on the crystal's structure and ground state.", "Another structure of this formula, one from the Materials Project in space group C2/c, lies 27 meV per atom below the crystal."], "on_the_method": {"known_error": "In our tests on 35 oxides of early transition metals to which it gave over 4 eV, HSE06's gap was always wider than the measured one, mostly an edge of absorption, by 1.0 eV on average."}}, "run_times": {"this_property": ["HSE06 single point with band energies, 2 runs (13 atoms, 25 k-points): 13 s (bands at 1 k-point) and 16 s (bands at 4 k-points) on 16 vCPUs (AMD EPYC).", "HSE06+SOC single point with band energies (13 atoms, 25 k-points, bands at 1 k-point): 74 s on 16 vCPUs (AMD EPYC).", "Together these used 27 vCPU-minutes."]}}